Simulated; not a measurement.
{"formula": "ZrSiO4", "space_group": "I4_1/amd", "property": "a dopant's or impurity's charge states, levels and formation energy", "of": {"defect": "Ce on Zr's site"}, "series": ["Guests on Zr's site in ZrSiO4 (I4_1/amd)", "Ce on Zr's site in different crystals"], "results": {"r²SCAN": {"method": {"name": "r²SCAN supercell at one k-point, searched from several starting structures in PBEsol, corrected for its size, and set against HSE06's band edges, with the energies of the states that are stable or nearly so from a larger supercell of 252 atoms", "program": "VASP 6.6.1 for the supercells and the alignment of the band edges, and our DFT code for the host's permittivities, gap in HSE06 and competing phases, with our own scripts for the search, the relaxations and the size correction", "known_error": "Levels of a 4f shell weren't checked against measurement. In r²SCAN, Eu's lay 1.1 and 2.9 eV nearer the valence band, in two crystals, than an empirical model of spectra puts them. Formation energies were checked only for 8 interstitial 3d metals in Si, and were 0.43 eV (16%) from measured ones on average, and mostly too low.", "formation_energies": "They are VASP's, all lowered by 0.04 eV, which is our DFT code's difference from it on single points at a charge of 0, each with its own elements. That is because VASP's PAW files here are lighter. At a charge of −1 the shifted energy still lies about 0.12 eV above our DFT code's."}, "values": {"host_band_gap_in_HSE06_eV": 6.45, "stable_charges": [0, -1], "transition_levels": [{"charges": "0/-1", "above_valence_band_eV": 4.09, "below_conduction_band_eV": 2.36}], "formation_energy_with_fermi_level_at_valence_band_top_eV": {"0": 0.61, "-1": 4.69}, "formation_energy_with_fermi_level_in_mid_gap_eV": 0.61, "growth_for_these_energies": {"favours_the_defect": "most", "chemical_potentials_from_elements_at_0_K_eV": {"Ce": -8.97, "Zr": -9.29}, "in_equilibrium_with": ["solid SiO₂ from the Materials Project", "solid CeO₂ from the Materials Project"]}, "unpaired_electrons": {"0": 0, "-1": 1}}, "bader_charges": {"method": "Bader's partition of r²SCAN's density in our DFT code, on VASP's structures and spins, in units of e. They are usually much smaller than formal charges.", "by_the_cell's_charge": {"0": {"guest": 2.52, "atom_that_it_replaces": 2.77, "nearest_neighbours": [{"element": "O", "count": 8, "mean_charge": -1.49, "in_the_perfect_crystal": -1.52}]}, "−1": {"guest": 2.2, "atom_that_it_replaces": 2.77, "nearest_neighbours": [{"element": "O", "count": 8, "mean_charge": -1.54, "in_the_perfect_crystal": -1.52}]}}}, "second_code": {"method": "Our DFT code repeated the stable states in r²SCAN as single points on VASP's structures and spins, with its own PAW files and its own energies of the elements. It then searched each for a lower electronic state, with the spin free and the atoms held. The structures, the band edges, any change in a larger supercell and any hydrogen-like estimate are taken from the first calculation, so those aren't checked. For a localised carrier only the closed shell at its structure was repeated, since its energy is taken from that.", "levels_above_valence_band": {"(0/−1)": {"VASP_eV": 4.09, "dft_eV": 3.97, "difference_as_percent_of_the_gap": -1.9}}, "formation_energy_from_the_elements_in_mid_gap": {"VASP_eV": 0.96, "dft_eV": 0.92, "difference_as_percent": -4.0}, "search_by_charge": {"0": "It found no state more than 0.05 eV lower.", "−1": "It found no state more than 0.05 eV lower."}}, "g0w0": {"method": "Our DFT code ran G₀W₀ from r²SCAN, without spin–orbit coupling, on the host's own cell, with a k-mesh of 3×3×3, and on the defect's closed shells, with the supercell's 96 sites and one k-point. A closed shell's quasiparticle gives the level with the atoms held, and our own code corrects that for the cell's size, taking its charge as a point. VASP's energy of the relaxation that follows is added where an electron leaves, and subtracted where one arrives. A level that takes several electrons at once is the mean of its steps. These levels weren't converged in the cell's size or checked against measurements, and a d or f level can depend strongly on the functional from which G₀W₀ starts.", "host's_gap_eV": 7.19, "levels": {"(0/−1)": {"r²SCAN's_level_as_percent_of_HSE06's_gap": 63, "doubt": "Our DFT code warned of this quasiparticle, or it mixes several of r²SCAN's orbitals.", "G₀W₀'s_level_above_its_valence_band_eV": 3.82, "as_percent_of_its_gap": 53, "steps": [{"from_charge": 0, "to_charge": -1, "G₀W₀'s_level_with_the_atoms_held_eV": 4.64, "r²SCAN's_relaxation_energy_eV": 0.68, "change_in_a_larger_supercell_eV": -0.14}]}}}}, "HSE06": {"method": {"name": "HSE06 supercell at one k-point, with the atoms relaxed from where r²SCAN left them after a search in PBEsol, and corrected for its size, with r²SCAN's changes of energy in a larger supercell of 252 atoms", "program": "Our DFT code, after the semilocal runs in VASP 6.6.1, with our own scripts for the search, the relaxations and the size correction", "known_error": "Levels of a 4f shell weren't checked against measurement. In r²SCAN, Eu's lay 1.1 and 2.9 eV nearer the valence band, in two crystals, than an empirical model of spectra puts them."}, "values": {"host_band_gap_eV": 6.46, "stable_charges": [0, -1], "further_charges_may_be_stable": true, "transition_levels": [{"charges": "0/-1", "above_valence_band_eV": 3.62, "below_conduction_band_eV": 2.84}], "capture_of_a_carrier": {"charge_before": -1, "captures": "hole", "zero_phonon_line_eV": 3.62, "relaxation_energy_eV": 0.98, "mean_phonon_energy_meV": 88, "huang_rhys_factor": 11.1, "classical_barrier_to_nonradiative_capture_eV": 1.79, "emission_peak_if_radiative_eV": 2.64, "emission_width_at_300_K_eV": 0.71}}}, "DD-RSH-CAM": {"method": {"name": "DD-RSH-CAM supercell at one k-point, with the atoms relaxed from where r²SCAN left them after a search in PBEsol, and corrected for its size, with r²SCAN's changes of energy in a larger supercell of 252 atoms", "program": "Our DFT code, after the semilocal runs in VASP 6.6.1, with our own scripts for the search, the relaxations and the size correction", "known_error": "Levels of a 4f shell weren't checked against measurement. In r²SCAN, Eu's lay 1.1 and 2.9 eV nearer the valence band, in two crystals, than an empirical model of spectra puts them."}, "values": {"host_band_gap_eV": 8.0, "stable_charges": null, "transition_levels": [{"charges": "+1/0", "above_valence_band_eV": null, "below_conduction_band_eV": null}, {"charges": "0/-1", "above_valence_band_eV": 4.65, "below_conduction_band_eV": 3.35}], "capture_of_a_carrier": {"charge_before": -1, "captures": "hole", "zero_phonon_line_eV": 4.65, "relaxation_energy_eV": 1.15, "mean_phonon_energy_meV": 88, "huang_rhys_factor": 13.1, "classical_barrier_to_nonradiative_capture_eV": 2.68, "emission_peak_if_radiative_eV": 3.5, "emission_width_at_300_K_eV": 0.77}}}}, "formation_energy_from_the_elements_in_mid_gap": {"about": "The guest comes from its element at 0 K, and any atom that it replaces returns to its own, so no compound limits their chemical potentials. The Fermi level is in the middle of HSE06's gap, and each method has its own lowest charge there. The elements have r²SCAN's structures and magnetic orders in each method, but for weak moments and moves worth under 0.05 eV, and any change that r²SCAN found in a larger supercell is added in each. Unless it's noted otherwise, the r²SCAN and rev-vdW-DF2 values are VASP's, shifted by our DFT code's difference from it on single points in r²SCAN. The HSE06 value comes from the same code and supercells as its levels, with no dispersion forces. The rev-vdW-DF2 value comes from single points in VASP on r²SCAN's structures and spins, at each charge within 0.5 eV of the lowest in r²SCAN. HSE06's and rev-vdW-DF2's formation energies haven't been checked against measurements. HSE06's value rests on elemental Ce and Zr, and a hybrid is poorly suited to a metal with partly filled d bands.", "r²SCAN": {"program": "VASP, shifted towards our DFT code", "charge": 0, "energy_eV": 0.92}, "HSE06": {"program": "our DFT code", "charge": 0, "energy_eV": 0.28, "by_charge_with_fermi_level_at_valence_band_top_eV": {"0": 0.28, "−1": 3.9}}, "rev-vdW-DF2": {"program": "VASP, shifted towards our DFT code", "charge": 0, "energy_eV": 1.02}, "agreement": {"on_the_sign": "they agree", "spread_eV": 0.74, "spread_as_percent_of_the_mean_size": 100}}, "explaining_quantities": {"about": "These are for the first supercell, and the charges that came out stable, except those whose energy is only an estimate. Each functional relaxes from the last one's structure, and stops once it's predicted to gain under 8 meV more (16 in r²SCAN, after its first step), so distances may be a few hundredths of an Å off its own minimum, or still the last one's. One k-point can split bonds that should be equal, by as much as 6% for a soft centre in a narrow gap, and so a splitting of that size doesn't show a real distortion. A guest's move off its site may be false too. Orbitals are Kohn–Sham ones at the supercell's one k-point, which misses the band edges, and count from that functional's own valence-band top with no correction for the cell's charge, so they aren't transition levels. The nearest atoms needn't all be bonded.", "host_band_edges_on_r²SCAN's_structure_with_the_mean_potentials_aligned": {"r²SCAN": {"valence_band_top_eV": 0.0, "conduction_band_bottom_eV": 5.23}, "HSE06": {"valence_band_top_eV": -0.82, "conduction_band_bottom_eV": 5.63}}, "host_static_permittivity_in_r²SCAN_principal_values": [11.9, 12.6, 12.6], "r²SCAN": {"moments_and_shares": "within VASP's atomic spheres", "nearest_atoms_of_the_replaced_atom_Å": {"O": [2.13, 2.13, 2.13, 2.13, 2.28, 2.28, 2.28, 2.28]}, "by_charge": {"+1": {"is_settled": false, "nearest_atoms_Å": {"O": [2.2, 2.22, 2.22, 2.23, 2.34, 2.34, 2.39, 2.54]}, "guest_off_its_site_Å": 0.05, "largest_move_of_a_host_atom_Å": 0.22, "percent_of_the_trapped_carrier_on_the_guest": 1}, "0": {"no_atom_moved_in_this_functional": true, "nearest_atoms_Å": {"O": [2.22, 2.22, 2.22, 2.22, 2.39, 2.39, 2.39, 2.39]}, "guest_off_its_site_Å": 0.0, "largest_move_of_a_host_atom_Å": 0.11, "the_cell's_moment_μB": 0, "highest_filled_orbital": {"eV": -0.05, "percent_on_the_guest": 0}, "lowest_empty_orbital": {"eV": 2.23, "percent_on_the_guest": 98}}, "-1": {"nearest_atoms_Å": {"O": [2.29, 2.29, 2.29, 2.3, 2.45, 2.46, 2.46, 2.46]}, "guest_off_its_site_Å": 0.01, "largest_move_of_a_host_atom_Å": 0.18, "the_cell's_moment_μB": 1, "moment_on_the_guest_μB": 0.92, "highest_filled_orbital": {"eV": 4.86, "percent_on_the_guest": 96}, "lowest_empty_orbital": {"eV": 5.23, "percent_on_the_guest": 4}}}}, "HSE06": {"moments_and_shares": "Hirshfeld's and Voronoi's, in our DFT code", "nearest_atoms_of_the_replaced_atom_Å": {"O": [2.14, 2.14, 2.14, 2.14, 2.27, 2.27, 2.27, 2.27]}, "by_charge": {"0": {"nearest_atoms_Å": {"O": [2.22, 2.22, 2.22, 2.22, 2.36, 2.36, 2.36, 2.37]}, "guest_off_its_site_Å": 0.0, "largest_move_of_a_host_atom_Å": 0.1, "the_cell's_moment_μB": 0, "highest_filled_orbital": {"eV": -0.04, "percent_on_the_guest": 0}, "lowest_empty_orbital": {"eV": 4.14, "percent_on_the_guest": 95}}, "-1": {"nearest_atoms_Å": {"O": [2.29, 2.29, 2.3, 2.3, 2.45, 2.45, 2.45, 2.45]}, "guest_off_its_site_Å": 0.0, "largest_move_of_a_host_atom_Å": 0.18, "the_cell's_moment_μB": 1, "moment_on_the_guest_μB": 0.99, "highest_filled_orbital": {"eV": 3.87, "percent_on_the_guest": 96}, "lowest_empty_orbital": {"eV": 6.45, "percent_on_the_guest": 0}}}}, "DD-RSH-CAM": {"moments_and_shares": "Hirshfeld's and Voronoi's, in our DFT code", "nearest_atoms_of_the_replaced_atom_Å": {"O": [2.14, 2.14, 2.14, 2.14, 2.27, 2.27, 2.27, 2.27]}, "by_charge": {"+2": {"is_settled": false, "nearest_atoms_Å": {"O": [2.13, 2.15, 2.22, 2.27, 2.32, 2.34, 2.41, 2.5]}, "guest_off_its_site_Å": 0.24, "largest_move_of_a_host_atom_Å": 0.93, "the_cell's_moment_μB": 0, "highest_filled_orbital": {"eV": -0.06, "percent_on_the_guest": 0}, "lowest_empty_orbital": {"eV": 6.55, "percent_on_the_guest": 66}}, "+1": {"is_settled": false, "nearest_atoms_Å": {"O": [2.19, 2.22, 2.22, 2.25, 2.29, 2.29, 2.39, 2.57]}, "guest_off_its_site_Å": 0.09, "largest_move_of_a_host_atom_Å": 0.23, "the_cell's_moment_μB": 1, "moment_on_the_guest_μB": 0.0, "highest_filled_orbital": {"eV": -0.07, "percent_on_the_guest": 0}, "lowest_empty_orbital": {"eV": 3.22, "percent_on_the_guest": 1}}, "0": {"is_settled": false, "nearest_atoms_Å": {"O": [2.23, 2.23, 2.24, 2.24, 2.36, 2.36, 2.36, 2.36]}, "guest_off_its_site_Å": 0.0, "largest_move_of_a_host_atom_Å": 0.1, "the_cell's_moment_μB": 0, "highest_filled_orbital": {"eV": -0.05, "percent_on_the_guest": 0}, "lowest_empty_orbital": {"eV": 7.09, "percent_on_the_guest": 94}}, "-1": {"is_settled": false, "nearest_atoms_Å": {"O": [2.31, 2.31, 2.31, 2.32, 2.45, 2.45, 2.45, 2.45]}, "guest_off_its_site_Å": 0.0, "largest_move_of_a_host_atom_Å": 0.19, "the_cell's_moment_μB": 1, "moment_on_the_guest_μB": 0.99, "highest_filled_orbital": {"eV": 2.58, "percent_on_the_guest": 95}, "lowest_empty_orbital": {"eV": 7.96, "percent_on_the_guest": 0}}}}}, "structure": {"host": {"relaxed_in": "r²SCAN", "relaxed_by": "our DFT code", "origin_choice": 2, "cell": {"a": 6.623, "c": 5.988}, "sites": [["Zr", "4a", 0, 0.75, 0.125], ["Si", "4b", 0, 0.25, 0.375], ["O", "16h", 0, 0.066, 0.1958]], "starting_structure": "a measured one from the Crystallography Open Database"}, "defect_in_r²SCAN": {"supercell_vectors_Å": [[6.623, -6.623, 5.988], [6.623, 6.623, 5.988], [-6.623, -6.623, 5.988]], "the_16_nearest_atoms_from_the_guest_by_charge_Å": {"+1, not settled": [["O", 0.0, -2.17, 0.37], ["O", -2.16, 0.06, -0.49], ["O", 2.16, 0.06, -0.49], ["O", 0.0, 2.2, 0.32], ["O", -1.26, 0.01, 1.97], ["O", 1.26, 0.01, 1.97], ["O", 0.0, -1.24, -2.05], ["O", 0.0, 1.3, -2.19], ["Si", 0.0, 0.01, 2.99], ["Si", 0.0, -0.06, -3.12], ["Zr", -3.34, 0.02, 1.47], ["Zr", 3.34, 0.02, 1.47], ["Si", 0.0, -3.36, 1.47], ["Si", 0.0, 3.37, 1.45], ["Zr", 0.0, -3.33, -1.55], ["Si", -3.37, 0.02, -1.57]], "0": [["O", 0.0, 2.19, 0.41], ["O", 2.19, 0.0, -0.41], ["O", 0.0, -2.19, 0.41], ["O", -2.19, 0.0, -0.41], ["O", -1.26, 0.0, 2.03], ["O", 0.0, 1.26, -2.03], ["O", 1.26, 0.0, 2.03], ["O", 0.0, -1.26, -2.03], ["Si", 0.0, 0.0, 3.04], ["Si", 0.0, 0.0, -3.04], ["Zr", 0.0, 3.33, -1.51], ["Zr", -3.33, 0.0, 1.51], ["Zr", 3.33, 0.0, 1.51], ["Zr", 0.0, -3.33, -1.51], ["Si", 0.0, 3.37, 1.51], ["Si", -3.37, 0.0, -1.51]], "-1": [["O", 0.0, -2.25, 0.4], ["O", 2.25, 0.0, -0.4], ["O", -2.26, 0.01, -0.4], ["O", 0.0, 2.26, 0.4], ["O", 0.0, -1.29, -2.09], ["O", 1.29, 0.0, 2.09], ["O", -1.3, 0.0, 2.09], ["O", 0.0, 1.3, -2.09], ["Si", 0.0, 0.0, 3.05], ["Si", 0.0, 0.01, -3.05], ["Zr", 0.0, -3.3, -1.5], ["Zr", 3.31, 0.01, 1.5], ["Zr", -3.31, 0.0, 1.51], ["Zr", 0.0, 3.32, -1.51], ["Si", 0.0, -3.39, 1.52], ["Si", 3.4, 0.01, -1.52]]}}}, "notes": {"on all the methods": ["Charges from +2 to −2 were calculated, in a supercell of 96 atoms whose images lie 11.1 Å apart. There, at one mean-value k-point, away from Γ, VASP relaxed 29 defect structures with PBEsol, and then, with r²SCAN, the best at each charge that the defect held. A relaxation stops, often at its first step in the second functional, once it is predicted to gain under 4 meV more in the first or 8 meV in the second (16 after its first step), and that gain is counted. One that runs out of steps may have up to 50 meV left. The size correction (after Kumagai and Oba) uses a static permittivity of 11.9 to 12.6 by axis. Of the structures in PBEsol, 8 began from random distortions, at charges of 0 and −1. Where PBEsol left other forms near the best there, the lowest few were relaxed in r²SCAN too. That stage found no clearly lower state that is counted.", "An electron that might trap itself beside it wasn't sought.", "Only the nearest neighbours are listed, so longer bonds may be left out.", "Every value leaves out spin–orbit coupling, which in r²SCAN hardly changes the host's gap.", "The host was relaxed with its symmetry kept. On a coarser k-mesh that both codes took, VASP's gap with the supercell's PAW files differs from our DFT code's in HSE06 by +0.007 eV (+0.1%), and in DD-RSH-CAM by +0.024 eV (+0.3%).", "DD-RSH-CAM's share of exact exchange comes from the electronic permittivity in r²SCAN, and wasn't made self-consistent. Fitted to the screening in the random-phase approximation on r²SCAN's bands, its inverse range is 1.47 Å⁻¹.", "The search can still miss a lower structure. In 91 settled defects of a random sample, twelve further random starting structures at each charge that they held lowered the least energy at some Fermi level by over 0.1 eV in 11, in r²SCAN's first supercell. The median of those falls was 0.4 eV (17% of the gap), and the largest 1.9 eV. Counting unstable charges too, 27 of 424 states fell by over 0.1 eV. This record's values include no such further random structures.", "To scale any error here, 0.1 eV is 1.6% of this crystal's gap in HSE06. The tests and other runs of ours that the methods' notes cite mostly used earlier builds of the programs."], "on r²SCAN": ["Aligned by the mean electrostatic potential, HSE06's valence-band top lies 0.82 eV below r²SCAN's, and its conduction-band bottom 0.40 eV above r²SCAN's, whose gap is 5.23 eV with the supercell's settings. Unless it is said below, a deep level stays put while those edges move, so its depth changes by that edge's shift.", "With r²SCAN, VASP also relaxed the states that are stable or nearly so in a larger supercell, of 252 atoms whose images lie 14.5 Å apart, and corrected them likewise. That changed their energies by −0.09 eV at +1 with the hole trapped, −0.04 eV at 0 and −0.17 eV at −1. The results include those changes, while the structures and the relaxation that follows a capture are the first cell's. Any other charge takes the change of the nearest one that was repeated without a trapped carrier. Counting from the valence-band top, the first cell alone gave (+1/0) at 0.17 eV; (0/−1) at 4.23 eV. Not all of that is settled. A still larger cell might move (0/−1) by up to as much again, either way.", "At a charge of 0, it has 8 O at 2.22 to 2.39 Å, where Zr had 8 O at 2.14 to 2.27 Å. At a charge of −1, with one unpaired electron and 95% of the atoms' spin on one Ce, it has 8 O at 2.29 to 2.46 Å, where Zr had 8 O at 2.14 to 2.27 Å. At a charge of +1 the defect has the localised hole. 43% of its orbital is on one O, with 19% in all on three more O nearby. The first O's bond to Si, of 1.62 Å, lengthens by 0.03 Å, its bond to Zr, of 2.13 Å, lengthens by 0.07 Å, and its bond to Ce, of 2.39 Å, lengthens by 0.16 Å.", "At a charge of +2 it or the atoms near it can rearrange, but the best such structure that was found misses being stable by 0.58 eV where it comes nearest: it has 8 O at 2.13 to 2.54 Å, where Zr had 8 O at 2.14 to 2.27 Å, and 2 O atoms have moved 0.7 to 0.9 Å off their sites, and two O have formed a bond of 1.50 Å.", "Of that relaxation, 0.34 eV is the correction for the cell's size, mostly for the ions' polarisation beyond it. The motion and its forces are only those within the cell. By the forces that set off that motion, the phonons' mean energy is 88 meV, and so the Huang–Rhys factor is 9.9. That makes the band 0.65 eV wide at half its height in the cold, and 0.67 eV at 300 K. The two states' parabolas cross 3.0 eV up, which is the classical barrier to capture without light. Any error in HSE06's gap passes into these energies. Stiff modes rule the phonons' mean energy, so the Huang–Rhys factor is a lower bound. This isn't the light of a transition within Ce's own d or f shells, which wasn't calculated. The hole is taken from its band's edge, though by this method it first traps itself in this crystal, by 0.32 eV, which would lower the zero-phonon line by as much. In our tests of an earlier version of this method in GaN, emission peaks were 0.15 to 0.9 eV too low, or 4 to 26% of its gap.", "Where Ce has a partly filled d or f shell, its levels are less sure, since r²SCAN misplaces such a shell. Spin–orbit coupling is left out, though it is strong in the f shell of Ce.", "A hole traps itself beside it by 0.23 eV, and in the perfect crystal by 0.32 eV, so the defect hardly binds it, and the energy and levels at a charge of +1 aren't counted.", "These numbers aren't settled, and are only for information. With the Fermi level at the valence-band top, the formation energy came out at 0.96 eV at a charge of +2 and 0.38 eV at +1. A localised carrier's energy is from an orbital of the distorted cell without it, and moves with its band edge from r²SCAN to HSE06. Counted from the valence-band top, the runs put the level (+1/0) at 0.23 eV.", "O₂ is taken as no richer than at 1000 K and 1 bar, and all else is at 0 K. With the Fermi level less than 1.76 eV below the conduction-band bottom its energy is below zero, so it would form until it had pushed the Fermi level back.", "In GaN, two holes that spread as far over their neighbours as this one still came out about 0.2 eV too deep, or 6% of its gap, in the larger supercell. HSE06 often makes so wide a gap too narrow, by a few tenths of an eV or, in the widest, by over 2 eV, so levels may lie further from one edge or both than is given, and one just inside the true gap may be missed. The edges' error also passes into the formation energies of charged states, and of those with a shallow or localised carrier.", "The chemical potentials rest on energies at 0 K in r²SCAN, by our DFT code, of the elements, the host and any competing phases, each relaxed within its symmetry and searched for lower magnetic states in small cells. Those phases were picked from lists of known and predicted crystals by earlier calculations and learned potentials' estimates, so one may have been missed. Unmeasured cells that seem to be only the host with a little of the guest weren't counted.", "The formation energy depends only on the difference between the two chemical potentials, and other pairs may give the same."], "on HSE06": ["Our DFT code then relaxed the perfect cell and four of the defect's structures in HSE06, on the same lattice. The perfect cell's atoms moved by up to 0.01 Å, which gained 0.01 eV, and the defect's structures were given the same moves beforehand. The valence-band top and the gap of 6.46 eV are HSE06's by our DFT code for the crystal's own cell, whose atoms were relaxed likewise, but on a k-mesh and with its symmetry kept. That widened the gap by 0.01 eV.", "The study in r²SCAN has these doubts. A hole traps itself beside it by 0.23 eV, and in the perfect crystal by 0.32 eV, so the defect hardly binds it, and the energy and levels at a charge of +1 aren't counted. The hybrid started only from its structures, so a level beside a charge of +1 isn't settled here either.", "At each structure's end our DFT code searched for a lower electronic state, with the net spin free. The atoms were held in that search, so it can miss a state that is lower only once they have moved. For the states that count it found none more than 0.03 eV lower.", "With r²SCAN, VASP also relaxed the states that are stable or nearly so in a larger supercell, of 252 atoms whose images lie 14.5 Å apart, and corrected them likewise. That changed their energies by −0.09 eV at +1, −0.04 eV at 0 and −0.17 eV at −1. HSE06 wasn't run in that cell, and its energies at those charges are given the same changes. A still larger cell might move a level by up to as much again, either way. Any other charge takes the change of the nearest one that was repeated without a trapped carrier. Where its own hole is spread and not trapped, that state takes the change of the one without it.", "As the Fermi level rises through the gap, the defect's charge goes from 0 to −1. (0/−1) lies 3.62 eV above the valence-band top and 2.84 eV below the conduction-band bottom. No positive state was found to be stable in the gap (though the crossing (+1/0) lies only 0.13 eV inside the valence band).", "That study's energy at a charge of +1 isn't plain r²SCAN's, whose self-interaction tends to spread a carrier. The trapped hole's energy is taken from its orbital, as calculated in the same structure without that carrier. Not all of that study's levels are settled.", "At a charge of 0, it has 8 O at 2.22 to 2.37 Å, where Zr had 8 O at 2.14 to 2.27 Å. At a charge of −1, with one unpaired electron and 99% of the atoms' spin on one Ce, it has 8 O at 2.29 to 2.45 Å, where Zr had 8 O at 2.14 to 2.27 Å.", "At a charge of +2 it can rearrange, but the best such structure that was found misses being stable by 0.16 eV where it comes nearest: it has 8 O at 2.13 to 2.53 Å, where Zr had 8 O at 2.14 to 2.27 Å, and 2 O atoms have moved 0.7 to 0.9 Å off their sites, and two O have formed a bond of 1.45 Å.", "The defect's own relaxation in HSE06 gained 0.06 eV at +2, 0.03 eV at +1, 0.01 eV at 0 and 0.01 eV at −1.", "At a charge of −1 the defect can capture a hole from the valence-band top, which frees 3.62 eV. The atoms then move, by 1.2 amu^½ Å in mass-weighted distance, and give 0.98 eV to phonons, so the emission peaks at 2.64 eV. Of that relaxation, 0.35 eV is the correction for the cell's size, mostly for the ions' polarisation beyond it. The motion and its forces are only those within the cell. By the forces that set off that motion, the phonons' mean energy is 88 meV, and so the Huang–Rhys factor is 11. That makes the band 0.69 eV wide at half its height in the cold, and 0.71 eV at 300 K. The two states' parabolas cross 1.8 eV up, which is the classical barrier to capture without light. Any error in HSE06's gap passes into these energies. Stiff modes rule the phonons' mean energy, so the Huang–Rhys factor is a lower bound. This isn't the light of a transition within Ce's own d or f shells, which wasn't calculated. This hybrid's light, as it's calculated here, wasn't checked against measurement.", "Where Ce has a partly filled d or f shell, its levels are less sure, since its starting structures and spins come from semilocal functionals, and a hybrid too can misplace such a shell. Spin–orbit coupling is left out, though it is strong in the f shell of Ce.", "HSE06 often makes so wide a gap too narrow, by a few tenths of an eV or, in the widest, by over 2 eV, so levels may lie further from one edge or both than is given, and one just inside the true gap may be missed."], "on DD-RSH-CAM": ["Our DFT code then relaxed the perfect cell and four of the defect's structures in DD-RSH-CAM, on the same lattice. The perfect cell's atoms moved by up to 0.01 Å, which gained 0.12 eV, and the defect's structures were given the same moves beforehand. The valence-band top and the gap of 8.00 eV are DD-RSH-CAM's by our DFT code for the crystal's own cell, whose atoms were relaxed likewise, but on a k-mesh and with its symmetry kept. That narrowed the gap by 0.01 eV. DD-RSH-CAM's share of exact exchange falls from 100% at short range to 26% at long range, which is the inverse of the crystal's electronic permittivity, and is half way between at 0.3 Å. Where a band edge is made of d levels whose shell isn't full, DD-RSH-CAM's gap can be far too wide: by 1 to 3 eV in the monoxides from MnO to NiO (Liu et al., 2020, J. Phys.: Condens. Matter 32, 015502). In our tests it is 0.7 eV too wide in TiO₂, whose shell is empty, and in LiCoO₂, whose cobalt has no moment, it is 6.5 eV where HSE06 gives 4.2.", "The study in r²SCAN has these doubts. A hole traps itself beside it by 0.23 eV, and in the perfect crystal by 0.32 eV, so the defect hardly binds it, and the energy and levels at a charge of +1 aren't counted. The hybrid started only from its structures, so a level beside a charge of +1 isn't settled here either.", "At a charge of +2, some of the holes are in a bond between the host's own O atoms. In DD-RSH-CAM the lowest such bond that we found in the perfect crystal, calculated likewise, has its own level (+2/0) 1.01 eV above the valence-band top. The defect's state in DD-RSH-CAM lies 0.34 eV higher than it would with such holes in such bonds far away (by that bond's energy in the first supercell), so they are taken as the host's, and that method counts no charge from +2 up. Whether a charge more positive than +1 is stable isn't known.", "At each structure's end our DFT code searched for a lower electronic state, with the net spin free. The atoms were held in that search, so it can miss a state that is lower only once they have moved. For the states that count it found none more than 0.03 eV lower.", "With r²SCAN, VASP also relaxed the states that are stable or nearly so in a larger supercell, of 252 atoms whose images lie 14.5 Å apart, and corrected them likewise. That changed their energies by −0.09 eV at +1, −0.04 eV at 0 and −0.17 eV at −1. DD-RSH-CAM wasn't run in that cell, and its energies at those charges are given the same changes. A still larger cell might move a level by up to as much again, either way. Any other charge takes the change of the nearest one that was repeated without a trapped carrier. Where its own hole is spread and not trapped, that state takes the change of the one without it.", "As the Fermi level rises through the gap, the defect's charge seems to go from +2 to +1, then 0, then −1. (+2/+1) isn't settled, and came out 0.77 eV above the valence-band top and 7.23 eV below the conduction-band bottom. (+1/0) isn't settled, and came out 0.99 eV above the valence-band top and 7.01 eV below the conduction-band bottom. (0/−1) lies 4.65 eV above the valence-band top and 3.35 eV below the conduction-band bottom.", "That puts (+1/0) 6.22 eV and (0/−1) 2.36 eV below HSE06's conduction-band bottom. That study's energy at a charge of +1 isn't plain r²SCAN's, whose self-interaction tends to spread a carrier. The trapped hole's energy is taken from its orbital, as calculated in the same structure without that carrier. Not all of that study's levels are settled.", "At a charge of 0, it has 8 O at 2.23 to 2.36 Å, where Zr had 8 O at 2.15 to 2.26 Å. At a charge of +1, with one unpaired electron and 84% of the atoms' spin on one O, it has 8 O at 2.19 to 2.57 Å, where Zr had 8 O at 2.15 to 2.26 Å. At a charge of −1, with one unpaired electron and 99% of the atoms' spin on one Ce, it has 8 O at 2.31 to 2.45 Å, where Zr had 8 O at 2.15 to 2.26 Å. At a charge of +2, it has 8 O at 2.13 to 2.50 Å, where Zr had 8 O at 2.15 to 2.26 Å, and 2 O atoms have moved 0.7 to 0.9 Å off their sites, and two O have formed a bond of 1.43 Å.", "The defect's own relaxation in DD-RSH-CAM gained 0.14 eV at +2, 0.28 eV at +1, 0.02 eV at 0 and 0.02 eV at −1.", "At a charge of −1 the defect can capture a hole from the valence-band top, which frees 4.65 eV. The atoms then move, by 1.3 amu^½ Å in mass-weighted distance, and give 1.15 eV to phonons, so the emission peaks at 3.50 eV. Of that relaxation, 0.37 eV is the correction for the cell's size, mostly for the ions' polarisation beyond it. The motion and its forces are only those within the cell. By the forces that set off that motion, the phonons' mean energy is 88 meV, and so the Huang–Rhys factor is 13. That makes the band 0.75 eV wide at half its height in the cold, and 0.77 eV at 300 K. The two states' parabolas cross 2.7 eV up, which is the classical barrier to capture without light. Any error in DD-RSH-CAM's gap passes into these energies. Stiff modes rule the phonons' mean energy, so the Huang–Rhys factor is a lower bound. This isn't the light of a transition within Ce's own d or f shells, which wasn't calculated. This hybrid's light, as it's calculated here, wasn't checked against measurement.", "Where Ce has a partly filled d or f shell, its levels are less sure, since its starting structures and spins come from semilocal functionals, and a hybrid too can misplace such a shell. Spin–orbit coupling is left out, though it is strong in the f shell of Ce.", "The search can miss holes that are trapped on separate anions, and the hybrid was given a further start for them only where its notes say so, on one choice of atoms. So a state with several holes may lie lower than any here, by some tenths of an eV or more, which would move or add levels on the valence band's side.", "This Ce has no valence electron left to give once the defect's charge is 0, so at +2 the further holes are on the host's atoms."]}, "run_times": ["HSE06 single point, with a search for lower states, in our DFT code, 2 runs (96 atoms): 385 to 774 s each on 8 vCPUs (AMD EPYC, Intel Xeon).", "HSE06 relaxation, with a search for lower states, in our DFT code, 5 runs (96 atoms): 219 to 2,991 s each on 8 vCPUs (AMD EPYC, Intel Xeon).", "HSE06 band edges of the host in our DFT code (12 atoms): 14 s on 16 vCPUs (AMD EPYC).", "HSE06 relaxation of the host's own cell in our DFT code (12 atoms): 37 s on 8 vCPUs (Intel Xeon).", "HSE06 band edges of the host in our DFT code (12 atoms): 145 s on 8 vCPUs (Intel Xeon).", "DD-RSH-CAM single point, with a search for lower states, in our DFT code, 2 runs (96 atoms): 594 to 680 s each on 8 vCPUs (AMD EPYC, Intel Xeon).", "DD-RSH-CAM relaxation, with a search for lower states, in our DFT code, 5 runs (96 atoms): 500 to 12,547 s each on 8 vCPUs (AMD EPYC, Intel Xeon).", "DD-RSH-CAM band edges of the host in our DFT code (12 atoms): 18 s on 16 vCPUs (AMD EPYC).", "DD-RSH-CAM relaxation of the host's own cell in our DFT code (12 atoms): 68 s on 8 vCPUs (AMD EPYC).", "DD-RSH-CAM band edges of the host in our DFT code (12 atoms): 216 s on 8 vCPUs (Intel Xeon).", "HSE06 single point of a reference in our DFT code, 2 runs (1 to 2 atoms): 25 to 41 s each on 8 vCPUs (AMD EPYC).", "r²SCAN single point, with a search for lower states, in our DFT code, 4 runs (96 atoms): 43 to 182 s each on 8 vCPUs (AMD EPYC, Intel Xeon).", "r²SCAN single point of a reference in our DFT code, 2 runs (1 to 2 atoms): 3 to 8 s each on 8 vCPUs (AMD EPYC).", "G₀W₀ of the host in our DFT code (12 atoms): 8 s on 16 vCPUs (AMD EPYC).", "G₀W₀ of a doped supercell in our DFT code (96 atoms): 164 s on 16 vCPUs (AMD EPYC)."]}